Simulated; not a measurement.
{"formula": "NaBH4", "space_group": "P4_2/nmc", "property": "dielectric response", "method": {"name": "r²SCAN perturbation theory, at 0 K", "program": "dft", "known_error": "In our tests against measurements, in r²SCAN, electronic permittivities of main-group and closed-shell compounds were typically 4% too high (65 crystals), and static ones under 20 were 4% off (85, mostly measured at room temperature)."}, "notes": ["The indices and the reflectance, at normal incidence, hold well below the gap and above the vibrations, and the polarisability is by Clausius and Mossotti's relation. A single permittivity is a mean over directions, and the single index and the reflectance follow from the mean electronic permittivity. The principal indices are listed lowest first, and the birefringence is their spread.", "Tensors have x along a and y in the plane of a and b, and a Born tensor is that of the atom at its site's listed position, with a row for each direction of the field.", "The listed frequencies are harmonic, at Γ and transverse, with each degenerate set given once. Stability away from Γ wasn't calculated.", "The remaining notes are on the crystal's structure and ground state.", "The gap in r²SCAN is typically 20 to 30% too narrow, by our tests."], "caution": "The crystal's structure or ground state is in some doubt; see the notes after the results.", "structure": {"origin_choice": 2, "cell": {"a": 4.294, "c": 5.803}, "sites": [["Na", "2a", 0.75, 0.25, 0.75], ["B", "2b", 0.75, 0.25, 0.25], ["H", "8g", 0.25, 0.5175, 0.6295]], "relaxed_in": "r²SCAN", "starting_structure": "a calculated one from the Materials Project"}, "values": {"static_permittivity": 6.74, "electronic_permittivity": 2.47, "ionic_permittivity": 4.26, "refractive_index": 1.57, "principal_refractive_indices": [1.56, 1.578, 1.578], "birefringence": 0.018, "reflectance_below_the_gap": 0.049, "electronic_polarisability_Å3_per_formula_unit": 4.2, "static_permittivity_tensor": [[7.63, 0, 0], [0, 7.63, 0], [0, 0, 4.94]], "electronic_permittivity_tensor": [[2.49, 0, 0], [0, 2.49, 0], [0, 0, 2.43]], "born_charges_e": [{"site": "Na", "mean": 1.1, "tensor": [[1.09, 0, 0], [0, 1.09, 0], [0, 0, 1.11]]}, {"site": "B", "mean": 0.19, "tensor": [[0.2, 0, 0], [0, 0.2, 0], [0, 0, 0.17]]}, {"site": "H", "mean": -0.32, "tensor": [[-0.18, 0, 0], [0, -0.47, -0.21], [0, -0.19, -0.32]]}], "infrared_active_frequencies_cm-1": [153, 223, 276, 1131, 1157, 2394, 2426], "permittivity_that_each_adds": [3.35, 0.8, 0.01, 0.02, 0.01, 0.05, 0.02], "other_optical_frequencies_cm-1": [105, 156, 166, 189, 277, 381, 410, 1144, 1163, 1274, 1289, 1303, 1305, 2389, 2394, 2427, 2465], "highest_polar_longitudinal_frequency_cm-1": 2458}, "measured": ["Measured on NaBH4 (crystalline NaBH4, Fm-3m): highest zone-centre phonon 2330 cm⁻¹ (powder, Raman spectroscopy).", "Measured on NaBH4 (Fm-3m): refractive index 1.542 (at 589 nm, 298 K).", "Measured on NaBH4 (cubic, Fm-3m): refractive index 1.542 (at 589 nm)."], "ground_state": {"method": "r²SCAN", "program": "dft", "energy_above_hull_meV_per_atom": 0, "magnetic_order": "none"}, "notes_on_the_results": {"notes": ["Of the 4.26 that the ions add to the mean permittivity, 3.35 comes from the vibration at 153 cm⁻¹ (kinetic energy 45% B, 38% Na and 17% H) and 0.80 from that at 223 cm⁻¹ (46% B, 39% Na and 15% H). The polar vibrations' mean frequency, weighted by what each adds and taken over inverse squares, is 164 cm⁻¹.", "The lowest optical vibration's kinetic energy is 98% Na, and the highest one's 91% H.", "The structure's symmetry forbids piezoelectricity.", "The remaining notes are on the crystal's structure and ground state.", "The crystal's relaxation began in space group P-42_1c with 12 atoms in the primitive cell, and ended within 0.03 Å of the higher symmetry of space group P4_2/nmc."]}, "run_times": {"this_property": ["r²SCAN DFPT Γ-point phonons, permittivity and Born charges with their ground state (12 atoms, 96 k-points, further k-points of its own for the field's response): 15 s on 16 vCPUs (AMD EPYC)."]}}